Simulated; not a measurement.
{"formula": "La7PdCl12", "space_group": "P-1", "property": "band gap", "method": {"name": "HSE06, without phonons or spin–orbit coupling", "program": "dft", "known_error": "We have no test on such magnets, and in our tests on 44 magnetic insulators of 3d metals HSE06 missed the measured gap by 0.7 eV on average."}, "notes": ["The least direct gap is taken within one spin.", "HSE06's band edges were sought on its k-mesh, at points where the ground state's bands lie at or near their edges, and where its own levels pointed to a narrower gap. So a place that symmetry doesn't fix is usually taken from those bands, and is only rough.", "Coordinates of k are in the reciprocal axes of the conventional cell.", "The remaining notes are on the crystal's structure and ground state.", "r²SCAN+rVV10 can choose the wrong magnetic order, or give one to a crystal that really has none."], "caution": "The crystal's structure or ground state is in some doubt; see the notes after the results.", "values": {"band_gap_eV": 0.47, "gap_type": "between opposite spins", "valence_top_at": "zone-boundary point k = (0, 0, 0.5)", "conduction_bottom_at": "near k = (−0.43, 0.35, 0.08)", "least_direct_gap_eV": 0.58, "least_direct_gap_at": "zone-boundary point k = (0.5, 0, −0.5)", "sizes_of_the_largest_moments_within_atomic_spheres_μB": {"La": 0.53}}, "structure": {"cell": {"a": 9.303, "b": 9.561, "c": 14.44, "alpha": 93.12, "beta": 92.83, "gamma": 112.38}, "sites": [["La", "2i", 0.1012, 0.0002, 0.7966], ["La", "2i", 0.1441, 0.3472, 0.0184], ["La", "2i", 0.1993, 0.5094, 0.4004], ["La", "2i", 0.2802, 0.9917, 0.0614], ["La", "2i", 0.2857, 0.2744, 0.2337], ["La", "2i", 0.3663, 0.4385, 0.6591], ["La", "2i", 0.3822, 0.15, 0.4439], ["Pd", "1a", 0, 0, 0], ["Pd", "1h", 0.5, 0.5, 0.5], ["Cl", "2i", 0.0014, 0.6661, 0.7997], ["Cl", "2i", 0.0745, 0.4193, 0.5813], ["Cl", "2i", 0.0838, 0.1766, 0.3904], ["Cl", "2i", 0.1632, 0.6651, 0.0411], ["Cl", "2i", 0.1909, 0.9451, 0.2532], ["Cl", "2i", 0.2043, 0.3323, 0.8266], ["Cl", "2i", 0.2777, 0.1149, 0.6298], ["Cl", "2i", 0.3233, 0.8295, 0.4682], ["Cl", "2i", 0.3774, 0.6067, 0.2413], ["Cl", "2i", 0.4004, 0.0155, 0.8807], ["Cl", "2i", 0.4198, 0.7559, 0.7054], ["Cl", "2i", 0.4411, 0.3236, 0.058]], "relaxed_in": "r²SCAN+rVV10", "starting_structure": "a calculated one from the Alexandria database"}, "ground_state": {"method": "r²SCAN+rVV10", "program": "dft", "energy_above_hull_meV_per_atom": 75, "band_gap_eV": 0.3, "magnetic_order": "ferromagnetic", "kind_of_order_is_decided_in_this_method": false}, "notes_on_the_results": {"notes": ["The valence top is in the majority spin, and the conduction bottom in the other.", "The remaining notes are on the crystal's structure and ground state.", "The crystal's relaxation began in space group R-3 with 20 atoms in the primitive cell, and didn't keep that symmetry.", "The magnetic order is undecided, since an order that lay near or below parallel spins in rougher runs has no final run on this structure."]}, "run_times": {"this_property": ["HSE06 single point with band energies (40 atoms, 4 k-points, bands at 8 k-points, spin-polarised): 3.6 min on 32 vCPUs (Intel Xeon).", "PBEsol+U single point (40 atoms, 4 k-points, spin-polarised): 41 s on 4 vCPUs (Intel Xeon).", "HSE06 single point (40 atoms, 4 k-points, spin-polarised): 1.9 min on 32 vCPUs (Intel Xeon).", "Together these used 3.0 vCPU-hours."]}}